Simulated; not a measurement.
{"formula": "Mg2Ti3O8", "space_group": "P6_3mc", "property": "lattice thermal conductivity", "of": {"temperature_K": 300}, "method": {"name": "harmonic phonons by finite displacements in r²SCAN", "program": "Our DFT code for the forces and phonopy 4.13 for the interpolation, with our own scripts for the force constants and sums", "known_error": "In our tests of r²SCAN, 11 of 136 crystals with a measured structure had an imaginary mode, and in 7 crystals whose lowest mode was at 20i to 73i cm⁻¹, VASP's lay within 9 cm⁻¹ of it."}, "notes": ["The remaining notes are on the crystal's structure and ground state.", "In a wide-gap oxide of Ti, V, Nb, Ta, Mo or W, the gap in r²SCAN is typically 0 to 15% below the measured edge of absorption, by our tests."], "caution": "Some of these results are doubtful; see the notes after them.", "values": {"conductivity_W_per_m_K": null}, "structure": {"cell": {"a": 5.915, "c": 9.341}, "sites": [["Mg", "2b", "1/3", "2/3", 0], ["Mg", "2b", "1/3", "2/3", 0.3931], ["Ti", "6c", 0.1628, 0.8372, 0.6726], ["O", "2a", 0, 0, 0.0649], ["O", "2b", "1/3", "2/3", 0.7856], ["O", "6c", 0.1634, 0.8366, 0.2713], ["O", "6c", 0.4811, 0.5189, 0.5503]], "relaxed_in": "r²SCAN", "starting_structure": "a calculated one from the Materials Project"}, "ground_state": {"method": "r²SCAN", "program": "our DFT code", "energy_above_hull_meV_per_atom": 48, "magnetic_order": "none"}, "notes_on_the_results": {"notes": ["No conductivity was calculated, since the Boltzmann equation needs every phonon to be real.", "There are imaginary modes at 2 of the 4 wavevectors that were calculated. The lowest calculated mode is 84i cm⁻¹ at Γ. It has 98% of its kinetic energy on Ti, and moves the atoms mostly perpendicular to c. Ti moves furthest. So the crystal would distort at 0 K, unless zero-point motion prevents it. Heat can make such a structure stable, which harmonic phonons can't show.", "The remaining notes are on the crystal's structure and ground state.", "Learned potentials relaxed some other structures of this formula and put them higher, and DFT didn't calculate them, so one may still be lower."]}, "run_times": {"this_property": ["Our DFT code, r²SCAN single point (26 atoms, 144 k-points): 42 s on 4 vCPUs (AMD EPYC).", "Our DFT code, r²SCAN single point, 76 runs: from 24 s (26 atoms, 144 k-points) to 88 s (52 atoms, 72 k-points) on 16 vCPUs (AMD EPYC), summing to 72 min.", "Our DFT code, r²SCAN DFPT permittivity and Born charges with their ground state (26 atoms, 48 k-points, further k-points of its own for the field's response): 22 s on 16 vCPUs (AMD EPYC).", "phonopy, phonon spectrum and thermal properties from given force constants (26 atoms): 5 s on 4 vCPUs (AMD EPYC).", "phonopy, phonon density of states from given force constants (26 atoms): 2 s on 4 vCPUs (AMD EPYC).", "Together these used 19 vCPU-hours."]}}